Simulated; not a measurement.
{"formula": "Mg4RuIrSi2", "space_group": "P-6m2", "property": "optical response and colour of a metal", "method": {"name": "r²SCAN", "program": "dft", "known_error": "In our tests on 21 metals, its reflectance near 633 nm missed the measured one by 4 percentage points in the median, but by 19 to 28 in copper, TiN and AuAl₂, and in an earlier test by 38 in VN."}, "notes": ["The spectrum is that of independent particles, without local fields or spin–orbit coupling. The free electrons' damping isn't calculated, but taken as 0.1 eV. The transitions between bands are smeared by 0.1 eV, and their lifetimes, which would smooth peaks and dips, are left out.", "The lowest plasmon is taken as the first energy at which ε₁ rises through zero with an ε₂ under 2, or under 5 if that zero is sharp. The strongest peak of energy loss can lie far higher. Over 8 eV ε₁ often grazes zero, so the plasmon can be many eV wide, and another zero could have counted. Its energy hasn't been tested against measurement."], "structure": {"cell": {"a": 4.144, "c": 9.018}, "sites": [["Mg", "2g", 0, 0, 0.3343], ["Mg", "2h", "1/3", "2/3", 0.1665], ["Ru", "1a", 0, 0, 0], ["Ir", "1d", "1/3", "2/3", 0.5], ["Si", "1e", "2/3", "1/3", 0], ["Si", "1f", "2/3", "1/3", 0.5]], "relaxed_in": "r²SCAN", "starting_structure": "a calculated one from the Open Quantum Materials Database"}, "values": {"unscreened_plasma_energy_of_free_electrons_eV": 5.31, "least_unscreened_plasma_energy_over_polarisations_eV": 1.9, "polarisation_of_plasmon_and_onset": "across c", "lowest_plasmon_eV": 16.99, "interband_onset_eV": null, "reflectance_percent": {"450 nm": 51, "550 nm": 49, "633 nm": 47, "650 nm": 50}, "permittivity_at_633_nm": {"ε1": 1.3, "ε2": 11}, "dip_in_reflectance": {"wavelength_nm": 620, "reflectance_percent": 46}, "interband_ε2": {"0.5 eV": 5.0, "0.75 eV": 12, "1 eV": 6.0, "1.25 eV": 10, "1.5 eV": 17, "2 eV": 11, "3 eV": 9.1, "5 eV": 9.4}, "colour_CIELAB": {"L*": 76, "a*": -2, "b*": -2, "C*": 3}, "sunlight_absorbed_by_an_opaque_piece_percent": 48, "daylight_through_a_10_nm_film_percent": 30, "width_of_hyperbolic_range_eV": 0.14, "absorption_of_a_small_sphere_in_water_um2_per_um3": {"400 to 700 nm": 16, "700 to 1350 nm": 4.8}, "mean_interband_ε2_from_800_to_2500_nm": 10}, "ground_state": {"method": "r²SCAN", "program": "dft", "energy_above_hull_meV_per_atom": 24, "magnetic_order": "none"}, "notes_on_the_results": {"notes": ["A reflectance is a flat surface's at normal incidence, and the colour is that of its mirror reflection in daylight. They and ε are means over polarisations. The film is free-standing, and the sunlight is AM1.5G. The sphere is far smaller than the wavelength, and a value for a range is a mean over photon energy. The dip is the lowest clear local minimum from 390 to 750 nm, and its place is only rough.", "The crystal is so anisotropic that the film is calculated from the whole tensor of ε, and not from its mean. The film's value is the daylight that passes through flat grains which are much wider than the wavelength, averaged over all their orientations, for unpolarised light that falls face on. A single crystal 10 nm thick would pass 24 to 37%, depending on its orientation. A film whose grains are far smaller than its thickness would pass 31%, by Bruggeman's effective medium. We haven't tested either model of the grains against a measured film, and grains of a size between them can give a value outside both.", "The free electrons' plasma energy is 5.31 eV (6.4 across c and 1.9 along c). The plasmon is given for light polarised across c, where the crystal conducts best. That polarisation's ε₁ first rises through zero at 1.22 eV, but with an ε₂ of 14 that is too damped to count as a plasmon. The lowest zero that is sharp, or has little loss, is the plasmon at 16.99 eV.", "Up to 8 eV, the mean ε₂ of the transitions between bands has local peaks of 12 at 0.8 eV, 18 at 1.6 eV, 13 at 2.2 eV and 10 at 4.2 eV. For light polarised across c, the ε₂ of the transitions between bands is already over 1 at 0.3 eV, the lowest energy that is looked at, so no onset is given. A clear window, in which it stays under 1 just above the plasmon, is looked for only where the plasmon lies under 5 eV.", "At 633 nm, by axis, ε is −4.1 + 14i across c and 12 + 4.0i along c. Depending on the polarisation, it reflects 55% across c and 32% along c, a contrast of 22 points by the unrounded values.", "Between 0.5 and 5 eV, a small sphere of it in water absorbs with its most prominent peak at 3.35 eV, where its cross-section for each volume is 44 μm² per μm³ and ε is −1.7 + 5.6i for the polarisation that absorbs most. The sphere's plasmon needs ε₁ near −3.5 and a small ε₂.", "From 0.97 eV to 1.11 eV the crystal is hyperbolic: ε₁ is negative for one polarisation and positive for another, and in both larger in size than ε₂. The loss matters least at 1.02 eV, where ε is −20 + 11i across c and 4.3 + 2.2i along c. Its lower end is set by the positive ε₁, and just beyond it ε is 3.1 + 3.4i along c. Its upper end is set by the negative ε₁, and just beyond it ε is −9.2 + 10i across c."]}, "run_times": {"this_property": ["r²SCAN single point with independent-particle optics (8 atoms, 605 k-points, 93 bands, k·p interpolation between the k-points): 63 s on 4 vCPUs (AMD EPYC)."]}}